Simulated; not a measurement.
{"formula": "NaTc12Br25", "space_group": "P-1", "property": "Bader charges", "method": {"name": "r²SCAN+rVV10, with Bader's analysis of the density", "program": "our DFT code", "known_error": "In our tests on over 100 crystals, our DFT code's and VASP's mean charges of an element differed by 0.01 e in the median, and by about 0.3 e at most, in perchlorates, where our DFT code's match a calculation with all the electrons."}, "notes": ["Sites are numbered by element in the order of the structure's list, and are given only where an element's atoms differ by 0.05 e or more.", "A Bader charge is not an oxidation state: in a salt it's usually smaller, and in an alloy it also counts how the atoms share the space.", "Our own script averages the atoms' charges, and gives any maximum of the density on a bond between two like atoms of a non-metal or metalloid to those atoms.", "The remaining notes are on the crystal's structure and ground state.", "The gap of a halide in r²SCAN+rVV10 is typically 25 to 35% too narrow, by our tests."], "values": {"mean_charges_e": {"Na": 0.89, "Tc": 0.75, "Br": -0.4}, "charges_of_unlike_sites_e": {"Tc1": 0.74, "Tc2": 0.76, "Tc3": 0.75, "Tc4": 0.78, "Tc5": 0.77, "Tc6": 0.72, "Br1": -0.56, "Br2": -0.28, "Br3": -0.52, "Br4": -0.44, "Br5": -0.29, "Br6": -0.5, "Br7": -0.53, "Br8": -0.44, "Br9": -0.49, "Br10": -0.29, "Br11": -0.3, "Br12": -0.3, "Br13": -0.29}, "mean_basin_volumes_Å3": {"Na": 11.1, "Tc": 15.3, "Br": 34.4}}, "structure": {"cell": {"a": 9.514, "b": 10.536, "c": 11.236, "alpha": 83.9, "beta": 74.32, "gamma": 87}, "sites": [["Na", "1a", 0, 0, 0], ["Tc", "2i", 0.2513, 0.1178, 0.2799], ["Tc", "2i", 0.2654, 0.2984, 0.428], ["Tc", "2i", 0.3257, 0.2524, 0.1206], ["Tc", "2i", 0.3426, 0.4312, 0.266], ["Tc", "2i", 0.4304, 0.7268, 0.8091], ["Tc", "2i", 0.4925, 0.1412, 0.3532], ["Br", "1e", 0.5, 0.5, 0], ["Br", "2i", 0.0311, 0.2179, 0.412], ["Br", "2i", 0.0927, 0.957, 0.2332], ["Br", "2i", 0.1281, 0.4154, 0.6036], ["Br", "2i", 0.1391, 0.4287, 0.1645], ["Br", "2i", 0.1578, 0.7444, 0.8848], ["Br", "2i", 0.23, 0.2066, 0.9405], ["Br", "2i", 0.2685, 0.6525, 0.3149], ["Br", "2i", 0.2901, 0.9744, 0.5916], ["Br", "2i", 0.4056, 0.5261, 0.7206], ["Br", "2i", 0.435, 0.8447, 0.9862], ["Br", "2i", 0.4463, 0.9505, 0.26], ["Br", "2i", 0.4714, 0.2788, 0.524]], "relaxed_in": "r²SCAN+rVV10", "starting_structure": "a measured one from the Crystallography Open Database"}, "ground_state": {"method": "r²SCAN+rVV10", "program": "our DFT code", "energy_above_hull_meV_per_atom": 0, "magnetic_order": "none"}, "notes_on_the_results": {"notes": ["The basins leave out 2% of the cell, where the density is under 0.001 electrons per bohr³."]}, "run_times": {"this_property": ["Our DFT code, r²SCAN+rVV10 single point with Bader charges (38 atoms, 36 k-points): 1.9 min on 16 vCPUs (AMD EPYC)."]}}